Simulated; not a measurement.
{"formula": "MgTiAuZn", "space_group": "F-43m", "property": "Mössbauer parameters", "of": {"nucleus": "197Au"}, "method": {"name": "r²SCAN", "program": "dft", "known_error": "In our tests on ten salts, and no alloy, its splittings missed the measured ones by 0.4 mm/s on average, and by as much where they were small."}, "notes": ["The parameters are for atoms at rest. They are calculated with harder PAW data than usual. Velocities are for the γ ray of 77.3 keV.", "The line was fitted to shifts from −1.47 to +2.45 mm/s, so one outside that range may be further off.", "The values leave out spin–orbit coupling."], "values": {"sites": {"Au": {"isomer_shift_mm_per_s": null, "quadrupole_splitting_mm_per_s": 0}}}, "structure": {"cell": {"a": 6.412}, "sites": [["Mg", "4a", 0, 0, 0], ["Ti", "4b", 0.5, 0.5, 0.5], ["Au", "4c", 0.25, 0.25, 0.25], ["Zn", "4d", 0.75, 0.75, 0.75]], "relaxed_in": "r²SCAN", "starting_structure": "a calculated one from the Alexandria database"}, "ground_state": {"method": "r²SCAN", "program": "dft", "energy_above_hull_meV_per_atom": 98, "magnetic_order": "none"}, "notes_on_the_results": {"notes": ["At Au the isomer shift comes out as +5.02 mm/s.", "By Löwdin's projections, Au's d orbitals hold 9.65 electrons. These counts move charge from anions to cations, so they compare only between sites with like neighbours, and to about 0.03 electron.", "The isomer shift is against a source in Pt, from the density at the nucleus by a straight line that is fitted to the measured shifts of 12 sites. It misses those by nearly a fifth of their range, so the shift isn't given as a value."]}, "run_times": {"this_property": ["r²SCAN single point with electric field gradients, 2 runs (4 atoms, 800 eV cutoff): 22 s (18×18×18 k-mesh) and 45 s (25×25×25 k-mesh) on 4 vCPUs (AMD EPYC).", "r²SCAN single point (4 atoms, 3,456 k-points): 12 s on 4 vCPUs (AMD EPYC).", "Together these used 5.3 vCPU-minutes."]}}